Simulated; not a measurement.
{"material": "amorphous W₆₈Zr₃₂", "nominal_atomic_percent": {"W": 68.0, "Zr": 32.0}, "how_its_cells_were_made": "The learned potential PET-MAD-S 1.6 cooled 6 melts of about 100 atoms (starting temperature 2600 to 3100 K) at 21 to 24 K/ps, with its pressure corrected to DFT's, to 45% of their starting temperature, and then to 300 K in a few ps. VASP, in r²SCAN at one k-point, without spin, then relaxed each glass's atoms and volume at 0 K. So fast a quench leaves more disorder than a real glass has, and the composition may really crystallise or unmix.", "cell": "Number 2 of 5. One cell's values scatter about the glass's.", "atoms_in_the_cell": {"W": 68, "Zr": 32}, "structure": {"method": "A learned potential's quench, relaxed in r²SCAN by VASP.", "cubic_cell_side_angstrom": 12.26, "positions_angstrom": {"W": [[11.77, 2.95, 7.01], [8.16, 8.14, 11.83], [8.56, 11.9, 5.43], [5.69, 12.08, 9.45], [7.58, 0.6, 12.02], [6.7, 5.56, 0.08], [4.57, 2.41, 4.22], [7.91, 3.01, 1.18], [10.15, 3.42, 2.58], [4.76, 6.62, 2.24], [9.12, 9.82, 3.52], [6.58, 10.63, 4.31], [3.19, 7.7, 0.09], [0.54, 8.09, 0.8], [3.69, 6.76, 9.53], [7.28, 5.88, 5.46], [4.4, 1.82, 8.58], [8.62, 6.18, 10.05], [5.17, 7.78, 5.03], [7.98, 11.1, 7.84], [7.33, 10.43, 1.4], [3.8, 9.93, 5.2], [9.11, 5.92, 1.02], [8.74, 1.72, 6.95], [11.28, 7.59, 8.64], [4.3, 5.75, 7.06], [5.8, 3.63, 6.92], [10.7, 4.33, 11.89], [2.24, 2.18, 2.91], [11.96, 1.29, 2.82], [1.79, 11.42, 3.05], [11.82, 0.22, 10.1], [5.17, 11.51, 12.08], [4.01, 9.77, 10.23], [2.7, 3.03, 0.11], [11.77, 8.88, 3.55], [10.46, 1.82, 4.96], [1.27, 1.57, 8.49], [9.36, 6.78, 7.04], [7.16, 10.24, 10.54], [9.34, 10.9, 12.17], [0.33, 3.39, 1.29], [9.52, 7.24, 4.12], [7.14, 2.02, 9.05], [10.03, 8.52, 1.35], [3.78, 0.03, 4.36], [10.86, 7.06, 11.46], [12.15, 10.04, 11.58], [5.56, 8.64, 0.24], [0.49, 2.81, 10.71], [2.52, 10.27, 0.22], [11.2, 11.49, 4.43], [3.08, 0.72, 10.58], [1.05, 10.19, 5.39], [10.43, 2.36, 9.29], [6.0, 7.54, 10.28], [7.59, 5.02, 2.89], [5.99, 4.7, 9.56], [8.24, 8.47, 8.69], [5.13, 4.96, 4.42], [8.36, 3.61, 10.88], [1.66, 10.95, 9.82], [6.56, 6.71, 7.83], [8.93, 0.33, 9.77], [3.61, 0.64, 1.36], [4.2, 5.29, 11.81], [0.28, 9.83, 7.88], [7.54, 8.67, 5.72]], "Zr": [[2.46, 5.28, 2.06], [2.98, 3.1, 6.33], [1.49, 5.6, 7.71], [6.1, 0.65, 2.42], [10.21, 9.44, 6.31], [10.39, 1.54, 0.09], [0.4, 3.86, 4.38], [11.6, 10.9, 1.72], [5.44, 2.45, 11.42], [9.9, 4.65, 5.18], [5.08, 3.64, 1.85], [7.49, 2.72, 4.45], [1.1, 0.93, 5.47], [9.09, 0.46, 2.63], [11.24, 5.01, 9.08], [8.48, 4.26, 7.9], [7.16, 7.81, 2.64], [1.32, 8.17, 10.14], [2.29, 8.42, 2.99], [3.06, 11.65, 7.53], [11.67, 6.06, 2.34], [11.02, 12.23, 7.37], [1.21, 5.53, 11.49], [3.09, 3.88, 9.49], [10.2, 10.01, 9.62], [2.61, 6.22, 4.88], [5.54, 9.51, 7.76], [5.85, 0.59, 6.4], [12.06, 7.12, 5.71], [4.59, 10.05, 2.38], [1.08, 0.59, 0.35], [2.71, 8.39, 7.26]]}}, "density": {"method": "The volume that VASP's r²SCAN gave after the learned potential's quench.", "known_error": "Against 31 measured amorphous metals it was 3% high on average, and its root-mean-square error in a change was 9%.", "g_per_cm3": 13.9}, "resistivity": {"method": "Calculated by the Kubo–Greenwood formula, in r²SCAN without spin, by our plane-wave PAW DFT code, at 500 eV on a shifted 3×3×3 mesh. The formula's delta function is broadened to a half-width of 0.1 eV at 1/e of its height. The conductivity is averaged over the axes. The structure is VASP's relaxed one, with no thermal motion, so the temperature enters only by the Fermi function. Spin–orbit coupling, localisation beyond the cell, and a real sample's impurities, voids and surfaces are left out.", "known_error": "It narrowly missed our bar on 93 measured amorphous metals with under 40% of Mn, Fe and Co. It was about 10% low on average, and the root-mean-square error of the logarithm was 26% (32% among films), against 53% for one constant. By a split made afterwards, the 71 that are based on transition metals give 21% against 28%, with 83% of clearly different pairs in the right order, where our bar is 85%. All ten that measure over 300 µΩ cm came out at 0.4 to 0.7 of that. Only one of the 93 held nitrogen, and none was a boride or phosphide of an early transition metal.", "at_300_k_microohm_cm": 145.0, "at_other_broadenings_microohm_cm": {"0.05 eV": 146.0, "0.2 eV": 140.0, "0.4 eV": 136.0}, "notes_on_the_results": {"cautions": ["Among the checked alloys that were calculated at 100 to 200 µΩ cm, one constant did as well as this method (22%), so a small difference from another such alloy may not be real."]}}, "density_of_states": {"method": "Our sums over the same levels, in r²SCAN without spin, by our plane-wave PAW DFT code, each broadened by exp(−x²/s²) with s = 0.15 eV, and counting both spins.", "known_error": "It wasn't checked against measurements. A measured Sommerfeld coefficient is larger than the bare one, by the electrons' coupling to vibrations and spins.", "at_the_fermi_level_per_ev_and_atom": 0.82}, "run_times": ["r²SCAN ground state and Kubo–Greenwood sums in our DFT code (100 atoms): 416 s on 16 vCPUs (AMD EPYC)."]}